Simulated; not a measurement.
{"subject": "Si₃Ge with Mg on 2.08% of the Si sites (7.5×10²⁰ cm⁻³)", "series": ["Dopants on 2.08% of the Si sites of Si₃Ge (7.5×10²⁰ cm⁻³)", "Mg on Si in Si₃Ge"], "host": {"name": "Si₃Ge", "space_group": "P-4m2", "conventional_vectors_ang": {"a": [0.0, -3.886, 0.0], "b": [3.886, 0.0, 0.0], "c": [0.0, 0.0, 5.493]}, "about": "Its lattice was relaxed beforehand in our DFT code, with r²SCAN. It's an ordered model of an alloy whose real crystals are usually disordered.", "conduction_edge_at": "M", "valence_edge_at": "Γ"}, "cell": {"about": "One neutral dopant in a periodic cell with the undoped lattice, so the dopants form an ordered array, all of them substitutional, with no pairs, clusters or compensating defects. It doesn't show whether so much can be dissolved, or how much of it would be active in a real sample. In particular, one neutral dopant can't form a negative DX centre by taking another's electron.", "formula": "Ge16Si47Mg", "nearest_dopants_apart_ang": 11.0, "vectors_ang": [[0.0, 0.0, -10.985], [7.771, 7.771, 5.493], [7.771, -7.771, -5.493]]}, "structure": {"method": "r²SCAN in VASP 6.6.1 (our patched build), on a k-mesh of 3×3×3, through Γ, with our own optimiser. PBEsol first relaxed 12 starts with no symmetry in a cell of 64 atoms: the dopant on each of the 2 distinct sites, and on the best one or two, with its neighbours moved out or in, with a bond broken in either of two ways, and shaken. r²SCAN then relaxed the lowest few there, each with the symmetry that it nearly had, and the best once more with no symmetry and a bond stretched. A form with less symmetry is taken only if it's lower by about 0.03 eV. In r²SCAN, a dopant whose valence differs from the replaced atom's began with a moment, and unless one is given lost it, or was lower without it. A hybrid's own relaxation, which wasn't run, might trap a carrier that this leaves free.", "site": "Si 2g, beside 2 Si and 2 Ge", "point_group": "mm2", "keeps_the_site's_symmetry": true, "dopant's_move_ang": 0.04, "bonds_ang": ["Si 2.545", "Si 2.545", "Ge 2.556", "Ge 2.556"], "the_replaced_atom's_bonds_ang": ["Si 2.362", "Si 2.362", "Ge 2.396", "Ge 2.396"], "atoms_near_the_dopant_ang": ["Mg 0.000 0.000 0.000", "Si 2.114 0.000 1.417", "Si -2.114 0.000 1.417", "Ge 0.000 2.039 -1.542", "Ge 0.000 -2.039 -1.542", "Si 1.969 -1.947 2.682", "Si -1.969 -1.947 2.682", "Si -1.969 1.946 2.682", "Si 1.969 1.946 2.682", "Si 0.000 3.883 -0.047", "Si 0.000 -3.884 -0.047", "Si 3.920 0.000 -0.040", "Si -3.919 0.000 -0.040", "Si 1.949 -1.960 -2.880", "Si -1.948 -1.960 -2.880", "Si -1.948 1.959 -2.880", "Si 1.948 1.959 -2.880"], "other_forms": [{"energy_over_it_eV": 0.39, "site": "Si 1c, beside 4 Si", "point_group": "-42m", "keeps_the_site's_symmetry": true, "dopant's_move_ang": 0.0, "bonds_ang": ["Si 2.546", "Si 2.546", "Si 2.546", "Si 2.546"]}]}, "lattice_strain": {"method": "r²SCAN in VASP 6.6.1 (our patched build): the doped cell's stress, less the undoped cell's and corrected for the plane waves' cutoff and the forces left on its atoms, over the host's stiffness. This is the strain that would free the cell, to first order, averaged over the dopant's orientations. It includes the free carriers' own effect. The bands below are at the undoped lattice, and the gap's further change is the undoped host's under this strain, in r²SCAN.", "known_error": "Against measured lattices, for 17 dopants in Si, Ge, diamond, GaAs, GaSb and two oxides, the median error in the strain over the dopants' density was 0.25 Å³, or 9%, with every sign right, which passed our check. In those oxides, Nb's in SrTiO₃ was 1% too large, and Sn's in In₂O₃ 37% too small. It has no layered host.", "mean_linear_strain_percent": 0.266, "by_axis_percent": {"across c": 0.167, "along c": 0.463}, "linear_strain_over_the_dopants'_density_ang3": 3.52, "gap's_further_change_eV": 0.0}, "bands": {"method": "Each method is a self-consistent run in VASP 6.6.1 (our patched build) on the structure above, with a Gaussian smearing of 0.08 eV and no spin–orbit coupling. Our own script unfolds its orbitals by projecting them on the host's Bloch states. A doped cell's band edge is where most of the weight of the host's edge state has gone, so the dopant's own states may lie in the gap beyond it. Where the dopant splits degenerate states, an edge or valley is the mean of those that fold onto one k-point of the cell. Changes are from the same cell with no dopant, and an edge's own shift is against the mean potential at the cores of the host's atoms beyond the dopant's neighbours. A share on an atom is that of the weight within all the atoms' spheres. Carriers count as free where over half of their orbital (or 35%, if that gives a whole number of them) lies on the host's few states nearest the edge, or nearly all on its nearest dozen, and the edge itself holds some. Two filled orbitals that share one such state evenly count as one. The plane waves reach 330 eV, with the PAW files Ge_GW, Mg_GW and Si_GW. Levels are from the doped cell's valence edge, and their ranges are over the k-points that were run. The dopant's own are the states with over a quarter of their weight on it, within the energies that were looked at. For these levels, an edge that isn't well defined is taken as the undoped cell's, aligned by the potential at the cores, or, in a cell with no free carriers or partly filled band, as its lowest empty level, if that is higher.", "known_error": "Which of a dopant's carriers are bound, and its own levels, weren't checked against measurements, and one dopant in a cell can't be a mixture of charge states. Mo on 6.25% of In₂O₃'s In sites has no free electrons here in HSE06, though measured Mo-doped films have 2 to 5×10²⁰ cm⁻³. In our tests on F in ZnO and Al in Si, a cutoff of 620 eV with finer grids moved the meta-GGAs' change of gap, Fermi level and mass by at most 1%. For Al in 54 atoms of Si, a finer k-mesh moved HSE06's by 3%, 1% and under 1%. The array's shape matters. For 147 dopants in two shapes of cell, scaled to one concentration, r²SCAN's change of gap differed by a median of 0.012 eV (28% of it), and for one in ten by over 0.04 eV, or more than its own size.", "HSE06, a screened hybrid": {"k_mesh": "2×2×2, shifted off Γ", "spin": "It was started with a moment, and the array's moments are all parallel. An edge's level is the two spins' mean.", "outcome": "The dopant mixes so strongly with the host's valence band that its holes are neither clearly free nor clearly bound, so they are given no number, Fermi level or mass.", "moment_bohr_magnetons": {"in_the_dopant's_sphere": 0.02, "in_its_neighbours'": 0.2}, "undoped_gap_eV": 0.908, "conduction_edge": {"shift_eV": 0.062, "weight_kept_percent": 93, "on_the_dopant_percent": 0.6, "minority_spin_over_majority_eV": 0.01}, "valence_edge": {"note": "It isn't well defined, since the dopant spreads its weight over levels that lie well apart.", "split_in_the_minority_spin_between": [{"shift_eV": -0.565, "weight_percent": 15}, {"shift_eV": -0.484, "weight_percent": 17}, {"shift_eV": 0.401, "weight_percent": 34}, {"shift_eV": 0.47, "weight_percent": 31}]}, "next_valleys": [{"band": "conduction", "at": "0.33 of the way from Γ to Z", "from_the_edge_when_undoped_eV": 0.179, "change_eV": 0.014}], "impurity_bands_in_the_gap": [{"spin": "minority", "range_at_its_few_k_points_eV": [0.04, 0.4], "on_the_dopant_percent": 5, "on_its_neighbours_percent": 35, "can_hold_electrons": 1}, {"spin": "majority", "mean_eV": 0.16, "range_eV": [-0.01, 0.29], "filled_percent": 40, "on_the_dopant_percent": 3, "on_its_neighbours_percent": 30, "can_hold_electrons": 1}, {"spin": "minority", "mean_eV": 0.38, "range_eV": [0.24, 0.5], "filled_percent": 0, "on_the_dopant_percent": 4, "on_its_neighbours_percent": 34, "can_hold_electrons": 1}], "energies_looked_at_eV": [-0.9, 2.9], "notes": ["Its k-mesh is too coarse to give a wide band's mean level or filling, and may part one such band into several entries."]}, "r²SCAN, a meta-GGA": {"k_mesh": "6×6×6, shifted off Γ", "spin": "It was started with a moment, and lost it.", "outcome": "The dopant mixes so strongly with the host's valence band that its holes are neither clearly free nor clearly bound, so they are given no number, Fermi level or mass.", "undoped_gap_eV": 0.553, "conduction_edge": {"shift_eV": 0.069, "weight_kept_percent": 92, "on_the_dopant_percent": 0.6}, "valence_edge": {"note": "It isn't well defined, since the dopant spreads its weight over levels that lie well apart.", "split_between": [{"shift_eV": -0.651, "weight_percent": 10}, {"shift_eV": -0.586, "weight_percent": 11}, {"shift_eV": 0.259, "weight_percent": 76}]}, "next_valleys": [{"band": "conduction", "at": "0.33 of the way from Γ to Z", "from_the_edge_when_undoped_eV": 0.189, "change_eV": 0.012}], "impurity_bands_in_the_gap": [{"mean_eV": 0.09, "range_eV": [-0.07, 0.27], "filled_percent": 24, "on_the_dopant_percent": 4, "on_its_neighbours_percent": 31, "can_hold_electrons": 2}], "energies_looked_at_eV": [-1.1, 2.5], "notes": ["It may also have a state with a moment, as another method does. Their energies weren't compared."]}, "TASK, a meta-GGA made for band gaps": {"k_mesh": "6×6×6, shifted off Γ", "spin": "It was started with a moment, and lost it.", "outcome": "The dopant mixes so strongly with the host's valence band that its holes are neither clearly free nor clearly bound, so they are given no number, Fermi level or mass.", "undoped_gap_eV": 0.757, "conduction_edge": {"shift_eV": 0.071, "weight_kept_percent": 93, "on_the_dopant_percent": 0.4}, "valence_edge": {"note": "It isn't well defined, since the dopant spreads its weight over levels that lie well apart.", "split_between": [{"shift_eV": -0.737, "weight_percent": 10}, {"shift_eV": -0.669, "weight_percent": 10}, {"shift_eV": 0.275, "weight_percent": 78}]}, "next_valleys": [{"band": "conduction", "at": "0.33 of the way from Γ to Z", "from_the_edge_when_undoped_eV": 0.254, "change_eV": 0.016}], "impurity_bands_in_the_gap": [{"mean_eV": 0.08, "range_eV": [-0.1, 0.29], "filled_percent": 23, "on_the_dopant_percent": 3, "on_its_neighbours_percent": 31, "can_hold_electrons": 2}], "energies_looked_at_eV": [-1.0, 2.8], "notes": ["It may also have a state with a moment, as another method does. Their energies weren't compared."]}, "LAK, a meta-GGA made for gaps and bonding": {"k_mesh": "6×6×6, shifted off Γ", "spin": "It was started with a moment, and the array's moments are all parallel. An edge's level is the two spins' mean.", "outcome": "The dopant mixes so strongly with the host's valence band that its holes are neither clearly free nor clearly bound, so they are given no number, Fermi level or mass.", "moment_bohr_magnetons": {"cell": 1.59, "in_the_dopant's_sphere": 0.05, "in_its_neighbours'": 0.39}, "undoped_gap_eV": 0.929, "conduction_edge": {"shift_eV": 0.059, "weight_kept_percent": 92, "on_the_dopant_percent": 0.4, "minority_spin_over_majority_eV": 0.021}, "valence_edge": {"note": "It isn't well defined, since the dopant spreads its weight over levels that lie well apart.", "split_in_the_minority_spin_between": [{"shift_eV": -0.553, "weight_percent": 14}, {"shift_eV": -0.439, "weight_percent": 19}, {"shift_eV": 0.337, "weight_percent": 35}, {"shift_eV": 0.453, "weight_percent": 30}]}, "next_valleys": [{"band": "conduction", "at": "0.33 of the way from Γ to Z", "from_the_edge_when_undoped_eV": 0.156, "change_eV": 0.015}], "impurity_bands_in_the_gap": [{"spin": "minority", "mean_eV": 0.21, "range_eV": [0.03, 0.51], "filled_percent": 15, "on_the_dopant_percent": 5, "on_its_neighbours_percent": 37, "can_hold_electrons": 2}], "energies_looked_at_eV": [-1.1, 2.7]}}, "run_times": ["PBEsol relaxation of a doped cell in VASP, 12 runs (64 atoms): 155 to 533 s each on 8 vCPUs (AMD EPYC, Intel Xeon).", "r²SCAN relaxation of a doped cell in VASP, 2 runs (64 atoms): 726 to 2,802 s each on 32 vCPUs (AMD EPYC).", "r²SCAN relaxation of a doped cell in VASP (64 atoms): 554 s on 16 vCPUs (AMD EPYC).", "r²SCAN stress of the doped cell in VASP (64 atoms): 2,874 s on 32 vCPUs (Intel Xeon).", "r²SCAN stress of the undoped cell in VASP (64 atoms): 1,461 s on 32 vCPUs (AMD EPYC).", "r²SCAN bands of the doped cell in VASP (64 atoms): 1,468 s on 32 vCPUs (Intel Xeon).", "r²SCAN bands of the undoped cell in VASP (64 atoms): 667 s on 32 vCPUs (AMD EPYC).", "r²SCAN bands of the undoped cell with carriers in a uniform background in VASP (64 atoms): 418 s on 32 vCPUs (AMD EPYC).", "TASK bands of the doped cell in VASP (64 atoms): 2,156 s on 32 vCPUs (AMD EPYC).", "TASK bands of the undoped cell in VASP (64 atoms): 649 s on 32 vCPUs (AMD EPYC).", "TASK bands of the undoped cell with carriers in a uniform background in VASP (64 atoms): 862 s on 32 vCPUs (AMD EPYC).", "LAK bands of the doped cell in VASP (64 atoms): 2,102 s on 32 vCPUs (AMD EPYC).", "LAK bands of the undoped cell in VASP (64 atoms): 655 s on 32 vCPUs (AMD EPYC).", "LAK bands of the undoped cell with carriers in a uniform background in VASP (64 atoms): 517 s on 32 vCPUs (Intel Xeon).", "HSE06 bands of the doped cell in VASP (64 atoms): 3,237 s on 32 vCPUs (AMD EPYC).", "HSE06 bands of the undoped cell in VASP (64 atoms): 1,957 s on 32 vCPUs (AMD EPYC).", "HSE06 bands of the undoped cell with carriers in a uniform background in VASP (64 atoms): 1,984 s on 32 vCPUs (AMD EPYC)."]}